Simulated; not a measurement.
{"formula": "Y3Ga5O12", "space_group": "Ia-3d", "property": "the band gap in the modified Becke–Johnson potential, a semilocal stand-in for a hybrid", "method": {"name": "the mBJ potential, starting from the crystal as relaxed in r²SCAN", "program": "VASP 6.6.1", "run_in": "mBJ", "in_general": "Tran and Blaha's potential (2009) is made for gaps. It is self-consistent on the ground state's structure and magnetic order, without spin–orbit coupling. In our tests against measured gaps, it erred by 0.2 eV without bias for 29 common s–p semiconductors, where r²SCAN was 0.55 too low. mBJ averaged 0.7 too low for wide-gap insulators, 0.4 for empty d shells and 1.3 for copper(I). Open d shells can be far off. VASP gives the potential and its levels, and our own scripts find the band edges.", "caveats": ["The authors of mBJ fitted its two parameters to the measured band gaps of 23 solids, and this crystal may have been among them."]}, "structure": {"cell": {"a": 12.282}, "sites": [["Y", "24c", 0.125, 0, 0.25], ["Ga", "16a", 0, 0, 0], ["Ga", "24d", 0.375, 0, 0.25], ["O", "96h", 0.0276, 0.0552, 0.6499]], "relaxed_in": "r²SCAN", "starting_structure": "a measured one from the Crystallography Open Database"}, "values": {"band_gap_in_mBJ_in_eV": 5.76, "excess_of_the_least_direct_gap_over_the_band_gap_in_mBJ_in_eV": 0}, "notes_on_the_results": {"notes": ["Band gap in mBJ, by VASP, on the structure that r²SCAN gave: 5.76 eV, direct, at Γ.", "The potential's strength c, which follows from the cell's mean of |∇ρ|/ρ, is 1.41. Becke and Johnson's own potential has c = 1.", "Band gap in r²SCAN itself, by our DFT code in the ground state: 4.27 eV, direct, at Γ."]}, "run_times": {"this_calculation": ["VASP, mBJ ground state and band-edge search (80 atoms, 3×3×3 k-mesh): 43 min on 16 vCPUs (Intel Xeon)."]}}